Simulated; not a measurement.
{"formula": "CoU2F10·8H2O", "space_group": "P2_1/c", "property": "effective masses", "method": {"name": "r²SCAN+U+rVV10 without spin–orbit coupling or phonons, as the bare bands' conductivity masses, averaged over each edge's carriers at 300 K", "program": "The DFT code and BoltzTraP2 26.3.1"}, "notes": ["The layers lie in the bc plane.", "A carrier's mass is the harmonic mean over directions.", "The distance to the next band is the least at one k-point, among the states within 0.1 eV of the edge.", "A density-of-states mass is that of one band with both spins which would hold as many carriers.", "The moments are held in their order, which a real crystal may have lost at 300 K. Another order, even of nearly the same energy, can halve or double a heavy mass.", "Values are capped at 50 mₑ. A heavier mass is only rough, and the interpolation's noise can make it far too light.", "These masses can depend strongly on the U, and with the same U two codes differed by a quarter in one of our tests. Real carriers in such a crystal may hop as small polarons, which are left out.", "In reality an actinide's 5f bands are much changed by spin–orbit coupling and by correlation, which are left out, so the figures for any edge that is made of them are only a rough guide.", "Coordinates of k are in the reciprocal axes of the conventional cell.", "The remaining notes are on the crystal's structure and ground state.", "A partly filled 5f shell has several states in r²SCAN, and a calculation can end in one that is up to 0.1 eV per atom above the lowest, with another gap and another ranking of the magnetic orders.", "The ground state's moments on uranium are the spins alone, without the orbital moments that spin–orbit coupling brings. The real moments on uranium, and their order, may be quite different, or they may vanish.", "r²SCAN puts the filled 5f levels of uranium too high and the empty ones too low, so the real gap may be much wider than r²SCAN's, as it was by 1.5 to 2 eV in our tests of three dioxides.", "With spin–orbit coupling a gap in r²SCAN+U+rVV10 is usually too narrow, so it needn't be nearer the real one than the gap without.", "r²SCAN+U+rVV10 can choose the wrong magnetic order, or give one to a crystal that really has none."], "caution": "Some of these results are doubtful; see the notes after them.", "values": {"electron_mass_mₑ": 19, "electron_masses_by_direction_mₑ": {"along c": 6.3, "along b": "over 50", "normal to the bc plane": "over 50"}, "electron_mass_within_layers_mₑ": 12, "electron_density_of_states_mass_mₑ": 13, "effective_density_of_conduction_states_at_300_K_per_cm3": 1.2e+21, "conduction_bottom_at": "Γ", "distance_to_the_next_conduction_band_of_its_spin_eV": 0.0, "distance_to_the_conduction_bottom_of_the_other_spin_eV": 0.0, "hole_mass_mₑ": "over 50", "hole_masses_by_direction_mₑ": {"along c": 27, "along b": "over 50", "normal to the bc plane": "over 50"}, "hole_mass_within_layers_mₑ": "over 50", "hole_density_of_states_mass_mₑ": 28, "effective_density_of_valence_states_at_300_K_per_cm3": 3.7e+21, "valence_top_at": "zone-boundary point k = (0, 0.5, 0)", "distance_to_the_next_valence_band_of_its_spin_eV": 0.0, "distance_to_the_valence_top_of_the_other_spin_eV": 0.0}, "structure": {"cell": {"a": 10.943, "b": 6.993, "c": 8.783, "beta": 94.53}, "sites": [["Co", "2a", 0, 0, 0], ["U", "4e", 0.4532, 0.1554, 0.8234], ["O", "4e", 0.0258, 0.2193, 0.4304], ["O", "4e", 0.1054, 0.6212, 0.3317], ["O", "4e", 0.165, 0.0221, 0.1333], ["O", "4e", 0.2125, 0.5668, 0.9602], ["H", "4e", 0.0225, 0.6746, 0.1617], ["H", "4e", 0.0975, 0.1364, 0.4465], ["H", "4e", 0.1464, 0.7382, 0.3759], ["H", "4e", 0.1691, 0.5271, 0.3129], ["H", "4e", 0.1866, 0.1417, 0.1864], ["H", "4e", 0.2402, -0.0175, 0.0899], ["H", "4e", 0.2582, 0.5929, 0.0576], ["H", "4e", 0.2772, 0.5368, 0.8936], ["F", "4e", 0.2521, 0.1666, 0.7864], ["F", "4e", 0.3847, 0.5651, 0.4979], ["F", "4e", 0.3848, 0.64, 0.2028], ["F", "4e", 0.3969, 0.0232, 0.2875], ["F", "4e", 0.4307, 0.2067, 0.5624]], "relaxed_in": "r²SCAN+U+rVV10 (U = 2.3 eV on Co)", "starting_structure": "a measured one from the Crystallography Open Database"}, "ground_state": {"method": "r²SCAN+U+rVV10", "program": "dft", "energy_above_hull_meV_per_atom": 0, "magnetic_order": "ferrimagnetic", "kind_of_order_is_decided_in_this_method": false}, "notes_on_the_results": {"notes": ["Electrons, whose edge lies at Γ: 6.29 mₑ along c, 1200 along b and over 4800 normal to the bc plane, with a harmonic mean of 18.7. Within the layers the mass runs from 6.29 mₑ along c to 1200 along b, with a harmonic mean of 12.5, or 11.2 with the heavier counted as 50. Their density-of-states mass, that of one band with both spins which would hold as many carriers as all their valleys do, is 13.4 mₑ. At the edge's own wavevector, the next band of its spin lies 0.14 eV higher. Among the states within 0.1 eV of the edge, that vertical distance falls to zero. The other spin's edge lies at about the same level.", "The valence band comes within 0.02 eV of its top at Γ too.", "Holes, whose edge lies at the zone-boundary point k = (0, 0.5, 0): 26.7 mₑ along c, 1400 along b and over 7800 normal to the bc plane, with a harmonic mean of 78. Within the layers the mass runs from 26.7 mₑ along c to 1400 along b, with a harmonic mean of 52, or 34.8 with the heavier counted as 50. Their band comes within 0.02 eV of that edge at Γ, where the gap counts as direct. Their density-of-states mass, that of one band with both spins which would hold as many carriers as all their valleys do, is 27.8 mₑ. At the edge's own wavevector, the next band of its spin lies 0.02 eV lower. Among the states within 0.1 eV of the edge, that vertical distance falls to zero. The other spin's edge lies at about the same level.", "The gap of these bands, 1.08 eV, is well under HSE06's, 3.52, so their edges may be other states than the real ones, or have other shapes.", "The interpolation failed our checks on a uniform k-mesh of 72 points, so these masses are from one of 240, with any finer points near the band edges.", "The remaining notes are on the crystal's structure and ground state.", "The magnetic order is undecided, since the lowest states are too close to rank with confidence.", "An earlier run with moments ended about 22 meV per atom below the ground state that is given, in a state of the electrons that the final runs didn't find again. So the crystal's energy is probably too high by about that, and the differences between its magnetic orders are in doubt.", "The ground state's band edges weren't searched for again with spin–orbit coupling, so its gap with that may be too wide."], "on_the_method": {"known_error": "We have no test on magnets or on bands as narrow as its electrons' and holes', whose masses depend strongly on the functional and the U, and whose real carriers often hop as small polarons."}}, "run_times": {"this_property": ["r²SCAN+U+rVV10 single point with band energies, 18 runs (74 atoms, 72 k-points, spin-polarised): from 9.1 min (bands at 2 k-points) to 22 min (bands at 216 k-points) on 16 vCPUs (AMD EPYC), summing to 4.9 h.", "BoltzTraP2, band interpolation and Boltzmann transport, 2 runs (74 atoms, 20 bands): 6 s (262 irreducible k-points) and 9 s (771 irreducible k-points) on 4 vCPUs.", "Together these used 79 vCPU-hours."]}}